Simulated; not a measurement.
{"formula": "ScRhZn4", "space_group": "F-43m", "property": "orbital make-up of the electronic states", "method": {"name": "r²SCAN, with Löwdin's projections of the states", "program": "our DFT code", "known_error": "In our tests on 61 crystals, our DFT code and VASP agreed within 0.05 eV on a centre and 1 point on a share nine times in ten, but another choice of orbitals often changes a share by 10 to 60% of itself, and typically moves a centre by 0.1 eV, or by 0.3 for an early metal's d and 0.7 for a metal's p."}, "notes": ["Our DFT code projects the states on free atoms' orbitals, made orthogonal by Löwdin's method, and our own script averages over energy, so counts and shares are approximate.", "A shell's centre is the mean energy of the middle 80% of its filled states, over all its element's atoms, and its marks are the means around their 10% and 90% points. Its count includes its share of the bonds, so a formally empty shell has one too.", "In our tests against measurement (in arXiv:1505.05245 and arXiv:2007.11150), r²SCAN put the d states of Zn and Cd 1.6 to 3.2 eV too high.", "Energies are from the valence-band top, and states are counted down to −12 eV, or −17 for Sc 3d and Zn 3d. A shell may have gaps between its marks, so its centre is a mean and needn't be a level. Weight in a distant band can pull a mark far out, and the centre too.", "The shares of the highest filled and the lowest empty state are means over any states that are degenerate with them. Those within 0.3 eV can differ, since a flatter band nearby can outweigh that state.", "The d shell of Sc is wide enough to take in part of the neighbours' states, so its weight in the filled states can be too high.", "The remaining notes are on the crystal's structure and ground state.", "In an intermetallic compound, boride, carbide or silicide of a transition metal, the gap in r²SCAN can be too wide as well as too narrow."], "caution": "Some of these results are doubtful; see the notes after them.", "values": {"filled_shells": {"Sc 3d": {"electrons_per_atom": 2.2, "centre_eV": -2.45, "lower_mark_eV": -6.7, "upper_mark_eV": -1.0}, "Rh 4d": {"electrons_per_atom": 8.6, "centre_eV": -2.53, "lower_mark_eV": -4.1, "upper_mark_eV": -1.5}, "Zn 3d": {"electrons_per_atom": 10.0, "centre_eV": -8.04, "lower_mark_eV": -8.8, "upper_mark_eV": -7.4}}, "shares_within_0.3_eV_of_the_valence_band_top_percent": {"Sc 3d": 32, "Rh 4d": 11, "Zn 3d": 1, "the rest": 56}, "shares_within_0.3_eV_of_the_conduction_band_bottom_percent": {"Sc 3d": 37, "Rh 4d": 20, "Zn 3d": 2, "the rest": 42}, "shares_of_the_highest_filled_state_percent": {"Sc 3d": 36, "Rh 4d": 8, "Zn 3d": 1, "the rest": 55}, "shares_of_the_lowest_empty_state_percent": {"Rh 4d": 42, "Sc 3d": 2, "Zn 3d": 1, "the rest": 55}}, "structure": {"cell": {"a": 7.007}, "sites": [["Sc", "4a", 0, 0, 0], ["Rh", "4c", 0.25, 0.25, 0.25], ["Zn", "16e", 0.6243, 0.6243, 0.6243]], "relaxed_in": "r²SCAN", "starting_structure": "a calculated one from the Alexandria database"}, "ground_state": {"method": "r²SCAN", "program": "our DFT code", "energy_above_hull_meV_per_atom": 0, "magnetic_order": "none"}, "notes_on_the_results": {"notes": ["The rest of the states lies in shells that aren't named, such as most elements' outer s, or in no orbital, as between the atoms. At the valence-band top and conduction-band bottom it is so large that the named shells are a poor description. Most metals' empty p shells aren't projected on, so their neighbours' counts and shares take in part of that weight."]}, "run_times": {"this_property": ["Our DFT code, r²SCAN single point with density of states (6 atoms, 7×7×7 k-mesh, 14×14×14 k-mesh for the density of states): 16 s on 4 vCPUs (AMD EPYC)."]}}